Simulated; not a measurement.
{"formula": "NaBO2", "space_group": "R-3c", "property": "relaxed structure and ground state", "method": {"name": "r²SCAN", "program": "ABINIT 10.8.3", "in_general": "The crystal is relaxed with density functional theory in ABINIT, a plane-wave PAW code, using r²SCAN, a meta-GGA functional, with spin. DFT starts from a learned potential's guess (PET-MAD or PET-OMat) where that lies near the starting structure, and from the starting structure too where the guess goes far. A few collinear magnetic orders are tried wherever a moment survives, and the relaxation keeps the starting symmetry unless such an order lowers it. All this is at 0 K, for perfectly ordered crystals, without zero-point energy, spin–orbit coupling, a Hubbard U or long-range dispersion forces. ABINIT's PAW files are the JTH set, which was made with PBE.", "caveats": ["With this program's PAW files, the formation energies of some oxides, nitrides and fluorides lay 0.04 to 0.07 eV per atom from another program's in tests."]}, "structure": {"cell": {"a": 11.882, "c": 6.364}, "sites": [["Na", "18e", 0.4377, 0, 0.25], ["B", "18e", 0.1212, 0, 0.25], ["O", "18e", 0.2313, 0, 0.25], ["O", "18e", 0.8836, 0, 0.25]], "relaxed_in": "r²SCAN", "starting_structure": "a calculated one from the Materials Project", "before_relaxation": {"space_group": "R-3c", "cell": {"a": 11.839, "c": 6.311}, "sites": [["Na", "18e", 0.4368, 0, 0.25], ["B", "18e", 0.1218, 0, 0.25], ["O", "18e", 0.2323, 0, 0.25], ["O", "18e", 0.8832, 0, 0.25]]}}, "values": {"volume_Å3_per_atom": 10.81, "density_g_per_cm3": 2.53, "formation_energy_eV_per_atom": -2.423, "band_gap_eV": 4.89, "least_direct_gap_eV": 4.89, "magnetic_order": "none"}, "notes_on_the_results": {"notes": ["Relaxed NaBO₂: space group R-3c, 24 atoms in the primitive cell, 10.81 Å³ per atom, 2.53 g/cm³", "Neighbours: Na has 7 O (3 at 2.45, 2 at 2.47 and 2 at 2.59 Å). B has 3 O (1 at 1.31 and 2 at 1.41 Å). O1 has 1 B at 1.31 Å and 5 Na (3 at 2.45 and 2 at 2.59 Å). O2 has 2 B at 1.41 Å (124° apart) and 2 Na at 2.47 Å. The shortest Na–B distance is 2.83 Å and Na–Na 3.02 Å.", "Formation energy: −2.423 eV per atom, from bcc Na (space group Im-3m), α-rhombohedral B (space group R-3m) and O₂ molecules.", "Magnetism: no moments survive from a start with parallel spins.", "Band gap (r²SCAN): 4.89 eV, direct, at Γ."]}, "run_times": {"this_calculation": ["The learned potential PET-MAD, first guess at the structure, which DFT may not use (24 atoms): 12 s on 4 vCPUs (Intel Xeon).", "ABINIT, r²SCAN single point, 2 runs (24 atoms): 4.8 min (80 k-points) and 6.7 min (3×3×3 k-mesh, spin-polarised, light settings) on 16 vCPUs (AMD EPYC).", "The learned potential PET-OMat, finite-difference Hessian to precondition DFT's relaxation (24 atoms): 15 s on 4 vCPUs (Intel Xeon).", "ABINIT, r²SCAN relaxation (24 atoms, 3×3×3 k-mesh, 3 steps): 5.6 min on 16 vCPUs (AMD EPYC).", "ABINIT, r²SCAN single point with band energies (24 atoms, 54 k-points, bands at 51 k-points): 7.5 min on 16 vCPUs (AMD EPYC).", "Together these used 6.6 vCPU-hours."]}}